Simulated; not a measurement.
{"material": "P6₃/m Ti₃Se₄(10-10) on Pmmn RuB₂(001)", "family": "joints between two conductors", "design": {"substrate": "RuB2", "film": "Ti3Se4", "fit": 1}, "method": "One abrupt interface between two stoichiometric slabs in vacuum, at 0 K, with the film strained to the substrate. Indices are on the axes of each space group's standard setting. Each crystal was relaxed beforehand in r²SCAN+rVV10 in VASP. The learned potential PET-MAD ranked its faces and endings, and with D3 chose the arrangement, and but for magnetic metals and some other magnets set the film's thinning and inner displacements and each slab's far face, which DFT holds as they are. r²SCAN+rVV10 in our DFT code (PAW, 480 eV, dipole correction) relaxed up to 6 Å on each side of the interface, and the same atoms of each slab alone, for up to three pairs of endings. The values are those of the pair with the highest work of separation less the cost of its two cuts, which is the potential's less what the bare slabs gain in DFT.", "check_against_measurements": {"summary": "The works were compared with published values for 30 pairs. The 6 pairs of solid elements, whose values rest on estimated surface energies, were 0.27 J/m² off (root mean square), but the 24 of a metal on a carbide, nitride or boride, mostly measured as liquid drops and then raised by 28% (the median by which the solid metals' calculated surface energies exceed their liquids' measured surface tensions), were 1.3 J/m² too high on average, and their differences hardly beat predicting none (1.15 against 1.26 J/m²). The work functions of 41 faces, nearly all of elements, were 0.31 eV off, and 0.11 eV too low on average. Works between other compounds, and the distance, are unchecked. About a fifth of the library was added after this comparison: most of its magnets, ordered alloys and semimetals, every crystal of over 24 atoms, and those with Pr, Nd or a noble gas.", "properties": {"work of separation": {"bar": "missed, with an error in a change of 1.18 J/m², against a bar of 0.45 and 1.44 for predicting no change", "least_change_taken_as_resolved": "1.45 J/m²"}, "contact potential": {"bar": "missed, with an error in a change of 0.41 eV, against a bar of 0.30 and 0.82 for predicting no change", "least_change_taken_as_resolved": "0.45 eV"}}}, "warnings": ["Nothing tests how far the two crystals would react in time, or whether this interface could be grown. Other faces, endings or oxygen contents can give very different values."], "substrate": {"formula": "RuB2", "space_group": "Pmmn", "lattice_lengths_A": [2.861, 4.645, 4.038], "face": "(001)", "cells_in_the_ending": 1, "outer_planes_before_relaxing": "Ru, B₂ at 0.8 Å, B₂ at 2.0 Å, Ru at 2.8 Å", "on_the_relaxed_bare_face": "each element's outermost atom lies at a depth of 0.0 Å for Ru and 0.7 Å for B", "bare_work_function_eV": 3.57}, "film": {"formula": "Ti3Se4", "space_group": "P6_3/m", "lattice_lengths_A": [9.857, 9.857, 3.568], "face": "(10-10)", "cells_in_the_ending": 1, "outer_planes_before_relaxing": "Ti, Se at 0.7 Å, Se at 1.5 Å, Ti at 2.2 Å", "on_the_relaxed_bare_face": "each element's outermost atom lies at a depth of 0.0 Å for Ti and 0.3 Å for Se", "note": "The lattice lengths are the unstrained crystal's, and the bare levels the strained film's.", "bare_work_function_eV": 3.63}, "fit": "3 cells of Ti₃Se₄(10-10) on 8 of RuB₂(001), with [1-210] along [310], in 106.3 Å² and 228 atoms; the film is strained by +3.6% and −2.7% in the plane and −0.2% along its normal", "values": {"work_of_separation_J_per_m2": 2.18, "shortest_distance_across_A": 2.21, "contact_potential_eV": 0.06}, "standard_errors": {}, "definitions": {"work_of_separation_J_per_m2": "The energy to part the interface into two relaxed slabs, with the film still strained.", "shortest_distance_across_A": "The shortest distance between an atom of the substrate and one of the film.", "contact_potential_eV": "The film's work function less the substrate's, on the bare faces that join."}, "search": ["the learned potential PET-MAD, with D3's dispersion, relaxed 30 placings of 3 pairs of endings, and has a work of separation of 2.31 J/m² for this one", "RuB₂ ends, before relaxing and in one cell of its face, in Ru, B₂ at 0.8 Å, B₂ at 2.0 Å, Ru at 2.8 Å", "Ti₃Se₄ ends, before relaxing and in one cell of its face, in Ti, Se at 0.7 Å, Se at 1.5 Å, Ti at 2.2 Å"], "other_endings": ["in the same DFT with Ti₃Se₄ ending in Se₂, TiSe at 0.4 Å, Ti₂ at 1.7 Å, TiSe₂ at 3.0 Å, which ranks 0.59 J/m² behind: contact potential +1.08 eV and work of separation 1.58 J/m², with a bare work function of 4.65 eV for Ti₃Se₄ and Ti–B nearest across (its joined cell's furthest atom, of Ti, moved 1.39 Å; less sure, for a rearranged joined cell)", "in the same DFT with Ti₃Se₄ ending in Se, Ti at 1.5 Å, Se₂ at 3.1 Å, which ranks 1.06 J/m² behind: contact potential +1.50 eV and work of separation 1.17 J/m², with a bare work function of 5.07 eV for Ti₃Se₄ and Ti–B nearest across (its joined cell's furthest atom, of Ti, moved 2.81 Å; less sure, for a rearranged joined cell and the start of a reaction or of mixing)"], "bonding": "shortest distance across 2.21 Å (Ti–B, the film's atom first); contacts within 1.17 times their covalent radii and 0.7 Å of both atoms' shortest: Ti–B 5.6 per nm² at 2.21–2.72 Å, Ti–Ru 4.7 per nm² at 2.39–2.86 Å, Se–Ru 4.7 per nm² at 2.54–2.74 Å", "structure": {"cell_A": [[-8.583, -4.645, 0.0], [5.722, -9.29, 0.0], [0.0, 0.0, 40.96]], "symbols": "Ru B B B B Ru Ru B B B B Ru Ru B B B B Ru Ru B B B B Ru Ru B B B B Ru Ru B B B B Ru Ru B B B B Ru Ru B B B B Ru Ru B B B B Ru Ru B B B B Ru Ru B B B B Ru Ru B B B B Ru Ru B B B B Ru Ru B B B B Ru Ru B B B B Ru Ru B B B B Ru Ru B B B B Ru Ru B B B B Ru Ru B B B B Ru Ru B B B B Ru Ru B B B B Ru Ru B B B B Ru Ru B B B B Ru Ru B B B B Ru Se Se Se Ti Ti Ti Ti Se Se Se Ti Se Se Ti Se Se Se Ti Ti Ti Ti Se Se Se Ti Se Se Ti Se Se Se Ti Ti Ti Ti Se Se Se Ti Se Se Ti Se Se Se Ti Ti Ti Ti Se Se Se Ti Se Se Ti Se Se Se Ti Ti Ti Ti Se Se Se Ti Se Se Ti Se Se Se Ti Ti Ti Ti Se Se Se Ti Se Se Ti", "substrate_atoms": 144, "positions_from_the_learned_potential_A": [[-4.29, -2.32, 6.73], [-5.72, -3.8, 7.4], [-0.0, -10.14, 7.4], [-4.29, -3.26, 8.55], [1.43, -10.68, 8.55], [-5.72, -4.64, 9.44], [1.43, -11.61, 10.62], [-5.72, -3.74, 11.47], [0.0, -10.2, 11.47], [-4.29, -3.23, 12.58], [1.43, -10.71, 12.58], [-5.72, -4.65, 13.44], [-4.3, -2.35, 14.6], [-5.73, -3.72, 15.52], [-0.01, -10.21, 15.49], [-4.3, -3.2, 16.64], [1.4, -10.79, 16.6], [-5.73, -4.64, 17.37], [-1.43, -6.97, 6.73], [-2.86, -8.44, 7.4], [-2.86, -5.49, 7.4], [-1.43, -7.9, 8.55], [-1.43, -6.03, 8.55], [-2.86, -9.29, 9.44], [-1.43, -6.97, 10.62], [-2.86, -8.38, 11.47], [-2.86, -5.55, 11.47], [-1.43, -7.87, 12.58], [-1.43, -6.06, 12.58], [-2.86, -9.29, 13.44], [-1.44, -6.98, 14.62], [-2.88, -8.35, 15.53], [-2.85, -5.57, 15.53], [-1.44, -7.84, 16.66], [-1.44, -6.13, 16.64], [-2.89, -9.3, 17.36], [-1.43, -2.32, 6.73], [-2.86, -3.8, 7.4], [2.86, -10.14, 7.4], [-1.43, -3.26, 8.55], [-1.43, -1.39, 8.55], [-2.86, -4.64, 9.44], [-1.43, -2.32, 10.62], [-2.86, -3.74, 11.47], [2.86, -10.2, 11.47], [-1.43, -3.23, 12.58], [-1.43, -1.42, 12.58], [-2.85, -4.65, 13.44], [-1.41, -2.33, 14.61], [-2.83, -3.71, 15.53], [2.86, -10.26, 15.47], [-1.36, -3.18, 16.63], [-1.41, -1.43, 16.58], [-2.83, -4.58, 17.41], [1.43, -6.97, 6.73], [-0.0, -8.44, 7.4], [-0.0, -5.49, 7.4], [1.43, -7.9, 8.55], [1.43, -6.03, 8.55], [0.0, -9.29, 9.44], [1.43, -6.97, 10.62], [0.0, -8.38, 11.47], [0.0, -5.55, 11.47], [1.43, -7.87, 12.58], [1.43, -6.06, 12.58], [0.0, -9.29, 13.43], [1.42, -6.97, 14.61], [-0.01, -8.37, 15.51], [0.0, -5.6, 15.51], [1.45, -7.84, 16.62], [1.47, -6.15, 16.68], [0.05, -9.3, 17.37], [1.43, -2.32, 6.73], [-0.0, -3.8, 7.4], [-0.0, -0.85, 7.4], [1.43, -3.26, 8.55], [-7.15, -6.03, 8.55], [0.0, -4.64, 9.44], [-7.15, -6.97, 10.62], [-0.0, -3.74, 11.47], [0.0, -0.91, 11.47], [1.43, -3.23, 12.58], [-7.15, -6.06, 12.58], [0.01, -4.65, 13.43], [-7.15, -6.96, 14.64], [0.03, -3.74, 15.5], [0.01, -0.88, 15.49], [1.39, -3.14, 16.77], [-7.21, -6.08, 16.7], [-0.01, -4.69, 17.4], [-1.43, -11.61, 6.73], [-2.86, -13.09, 7.4], [-2.86, -10.14, 7.4], [-1.43, -12.55, 8.55], [-1.43, -10.68, 8.55], [-2.86, -13.93, 9.44], [-1.43, -11.61, 10.62], [-2.86, -13.03, 11.47], [-2.86, -10.2, 11.47], [-1.43, -12.52, 12.58], [-1.43, -10.71, 12.58], [-2.86, -13.93, 13.43], [-1.43, -11.6, 14.61], [-2.86, -12.98, 15.48], [-2.88, -10.23, 15.52], [-1.43, -12.43, 16.66], [-1.41, -10.72, 16.64], [-2.91, -13.84, 17.38], [4.29, -6.97, 6.73], [2.86, -8.44, 7.4], [2.86, -5.49, 7.4], [4.29, -7.9, 8.55], [-4.29, -10.68, 8.55], [2.86, -9.29, 9.44], [-4.29, -11.61, 10.62], [2.86, -8.38, 11.47], [2.86, -5.55, 11.47], [4.29, -7.87, 12.58], [-4.29, -10.71, 12.58], [2.86, -9.3, 13.43], [4.27, -6.96, 14.6], [2.84, -8.41, 15.46], [2.84, -5.56, 15.49], [4.26, -7.86, 16.56], [-4.32, -10.78, 16.66], [2.83, -9.34, 17.36], [-4.29, -6.97, 6.73], [-5.72, -8.44, 7.4], [-5.72, -5.49, 7.4], [-4.29, -7.9, 8.55], [-4.29, -6.03, 8.55], [-5.72, -9.29, 9.44], [-4.29, -6.97, 10.62], [-5.72, -8.38, 11.47], [-5.72, -5.55, 11.47], [-4.29, -7.87, 12.58], [-4.29, -6.06, 12.58], [2.86, -4.64, 13.44], [-4.3, -6.95, 14.64], [-5.74, -8.33, 15.54], [-5.74, -5.58, 15.54], [-4.31, -7.79, 16.69], [-4.26, -6.07, 16.67], [-5.69, -9.32, 17.39], [-2.88, -11.15, 34.23], [3.93, -9.46, 34.21], [0.92, -11.19, 33.83], [1.5, -8.75, 33.48], [-1.2, -12.29, 32.69], [3.96, -7.39, 32.62], [1.36, -10.85, 31.31], [1.97, -8.38, 31.11], [-1.23, -10.22, 31.14], [-2.91, -13.17, 31.02], [-1.0, -12.18, 29.46], [1.12, -10.95, 28.73], [-2.77, -11.14, 27.93], [-0.65, -9.9, 27.21], [1.31, -8.89, 25.77], [-0.35, -11.81, 25.5], [5.06, -8.99, 25.34], [-2.93, -11.19, 25.29], [2.94, -10.05, 24.18], [-0.31, -9.73, 24.0], [-3.0, -13.24, 22.87], [-2.41, -10.79, 22.81], [3.04, -8.0, 22.62], [1.32, -10.89, 22.39], [3.23, -9.97, 20.81], [5.29, -8.71, 19.96], [1.44, -8.79, 19.46], [3.63, -7.27, 18.61], [-6.7, -4.96, 34.23], [0.12, -3.26, 34.21], [-2.89, -5.0, 33.83], [-2.31, -2.56, 33.48], [-5.01, -6.1, 32.69], [0.14, -1.19, 32.62], [-2.46, -4.66, 31.31], [-1.84, -2.18, 31.11], [-5.05, -4.03, 31.14], [-6.73, -6.97, 31.02], [-4.81, -5.99, 29.46], [-2.69, -4.76, 28.73], [-6.59, -4.94, 27.93], [-4.47, -3.7, 27.21], [-2.5, -2.7, 25.77], [-4.16, -5.62, 25.5], [1.25, -2.8, 25.34], [-6.74, -5.0, 25.29], [-0.85, -3.86, 24.16], [-4.15, -3.51, 24.01], [-6.87, -7.0, 22.87], [-6.24, -4.57, 22.83], [-0.88, -1.73, 22.66], [-2.54, -4.72, 22.46], [-0.67, -3.68, 21.05], [-7.12, -6.8, 20.28], [-2.6, -2.94, 19.56], [-0.43, -2.11, 18.53], [-4.79, -8.05, 34.23], [2.03, -6.36, 34.21], [-0.98, -8.09, 33.83], [-0.41, -5.65, 33.48], [-3.11, -9.2, 32.69], [2.05, -4.29, 32.62], [-0.55, -7.75, 31.31], [0.07, -5.28, 31.11], [-3.14, -7.13, 31.14], [-4.82, -10.07, 31.02], [-2.91, -9.09, 29.46], [-0.78, -7.85, 28.73], [-4.68, -8.04, 27.93], [-2.56, -6.8, 27.21], [-0.6, -5.79, 25.77], [-2.25, -8.72, 25.5], [3.16, -5.89, 25.34], [-4.84, -8.1, 25.29], [1.07, -6.95, 24.16], [-2.21, -6.65, 24.0], [-4.88, -10.14, 22.91], [-4.35, -7.68, 22.83], [1.11, -4.83, 22.65], [-0.55, -7.79, 22.4], [1.46, -6.81, 21.03], [-4.95, -10.08, 20.27], [-0.53, -5.86, 19.65], [1.51, -4.42, 19.48]], "relaxed_positions_A": [[-4.29, -2.32, 6.73], [-5.72, -3.8, 7.4], [-0.0, -10.14, 7.4], [-4.29, -3.26, 8.55], [1.43, -10.68, 8.55], [-5.72, -4.64, 9.44], [1.43, -11.61, 10.62], [-5.72, -3.74, 11.47], [0.0, -10.2, 11.47], [-4.29, -3.23, 12.58], [1.43, -10.71, 12.58], [-5.73, -4.64, 13.45], [-4.3, -2.37, 14.62], [-5.74, -3.72, 15.52], [0.01, -10.22, 15.49], [-4.3, -3.21, 16.66], [1.42, -10.8, 16.62], [-5.75, -4.61, 17.4], [-1.43, -6.97, 6.73], [-2.86, -8.44, 7.4], [-2.86, -5.49, 7.4], [-1.43, -7.9, 8.55], [-1.43, -6.03, 8.55], [-2.86, -9.29, 9.44], [-1.43, -6.97, 10.62], [-2.86, -8.38, 11.47], [-2.86, -5.55, 11.47], [-1.43, -7.87, 12.58], [-1.43, -6.06, 12.58], [-2.87, -9.28, 13.45], [-1.45, -6.98, 14.62], [-2.89, -8.35, 15.52], [-2.85, -5.56, 15.53], [-1.46, -7.85, 16.66], [-1.42, -6.13, 16.65], [-2.89, -9.29, 17.38], [-1.43, -2.32, 6.73], [-2.86, -3.8, 7.4], [2.86, -10.14, 7.4], [-1.43, -3.26, 8.55], [-1.43, -1.39, 8.55], [-2.86, -4.64, 9.44], [-1.43, -2.32, 10.62], [-2.86, -3.74, 11.47], [2.86, -10.2, 11.47], [-1.43, -3.23, 12.58], [-1.43, -1.42, 12.58], [-2.86, -4.65, 13.45], [-1.41, -2.33, 14.63], [-2.83, -3.72, 15.53], [2.86, -10.26, 15.49], [-1.34, -3.17, 16.67], [-1.41, -1.44, 16.62], [-2.84, -4.59, 17.43], [1.43, -6.97, 6.73], [-0.0, -8.44, 7.4], [-0.0, -5.49, 7.4], [1.43, -7.9, 8.55], [1.43, -6.03, 8.55], [0.0, -9.29, 9.44], [1.43, -6.97, 10.62], [0.0, -8.38, 11.47], [0.0, -5.55, 11.47], [1.43, -7.87, 12.58], [1.43, -6.06, 12.58], [0.0, -9.29, 13.43], [1.42, -6.98, 14.61], [-0.01, -8.38, 15.51], [0.01, -5.6, 15.52], [1.44, -7.84, 16.63], [1.43, -6.18, 16.71], [0.04, -9.31, 17.38], [1.43, -2.32, 6.73], [-0.0, -3.8, 7.4], [-0.0, -0.85, 7.4], [1.43, -3.26, 8.55], [-7.15, -6.03, 8.55], [0.0, -4.64, 9.44], [-7.15, -6.97, 10.62], [0.0, -3.74, 11.47], [0.0, -0.91, 11.47], [1.43, -3.23, 12.58], [-7.15, -6.06, 12.58], [0.0, -4.65, 13.44], [-7.15, -6.95, 14.65], [0.03, -3.75, 15.51], [0.02, -0.87, 15.5], [1.4, -3.12, 16.8], [-7.23, -6.07, 16.72], [-0.02, -4.67, 17.42], [-1.43, -11.61, 6.73], [-2.86, -13.09, 7.4], [-2.86, -10.14, 7.4], [-1.43, -12.55, 8.55], [-1.43, -10.68, 8.55], [-2.86, -13.93, 9.44], [-1.43, -11.61, 10.62], [-2.86, -13.03, 11.47], [-2.86, -10.2, 11.47], [-1.43, -12.52, 12.58], [-1.43, -10.71, 12.58], [-2.86, -13.93, 13.44], [-1.43, -11.59, 14.62], [-2.85, -12.96, 15.49], [-2.88, -10.21, 15.52], [-1.44, -12.41, 16.67], [-1.42, -10.7, 16.65], [-2.9, -13.83, 17.4], [4.29, -6.97, 6.73], [2.86, -8.44, 7.4], [2.86, -5.49, 7.4], [4.29, -7.9, 8.55], [-4.29, -10.68, 8.55], [2.86, -9.29, 9.44], [-4.29, -11.61, 10.62], [2.86, -8.38, 11.47], [2.86, -5.55, 11.47], [4.29, -7.87, 12.58], [-4.29, -10.71, 12.58], [2.86, -9.3, 13.43], [4.28, -6.95, 14.61], [2.83, -8.41, 15.48], [2.8, -5.56, 15.49], [4.26, -7.85, 16.57], [-4.32, -10.79, 16.67], [2.83, -9.33, 17.36], [-4.29, -6.97, 6.73], [-5.72, -8.44, 7.4], [-5.72, -5.49, 7.4], [-4.29, -7.9, 8.55], [-4.29, -6.03, 8.55], [-5.72, -9.29, 9.44], [-4.29, -6.97, 10.62], [-5.72, -8.38, 11.47], [-5.72, -5.55, 11.47], [-4.29, -7.87, 12.58], [-4.29, -6.06, 12.58], [2.85, -4.64, 13.44], [-4.3, -6.93, 14.65], [-5.75, -8.32, 15.55], [-5.74, -5.57, 15.55], [-4.32, -7.77, 16.7], [-4.26, -6.04, 16.68], [-5.67, -9.32, 17.38], [-2.83, -11.18, 34.34], [3.98, -9.48, 34.31], [0.97, -11.22, 33.94], [1.55, -8.78, 33.59], [-1.15, -12.32, 32.8], [4.01, -7.41, 32.73], [1.41, -10.88, 31.42], [2.02, -8.41, 31.21], [-1.18, -10.25, 31.25], [-2.87, -13.19, 31.12], [-0.95, -12.21, 29.56], [1.17, -10.98, 28.84], [-2.72, -11.16, 28.04], [-0.6, -9.92, 27.32], [1.36, -8.92, 25.88], [-0.3, -11.84, 25.6], [5.11, -9.02, 25.45], [-2.88, -11.22, 25.4], [3.0, -10.07, 24.28], [-0.27, -9.77, 24.09], [-2.98, -13.3, 22.94], [-2.37, -10.85, 22.91], [3.08, -8.02, 22.71], [1.37, -10.93, 22.49], [3.32, -10.0, 20.94], [5.35, -8.83, 19.97], [1.59, -8.78, 19.51], [3.73, -7.25, 18.63], [-6.65, -4.98, 34.34], [0.17, -3.29, 34.31], [-2.84, -5.02, 33.94], [-2.26, -2.58, 33.59], [-4.96, -6.13, 32.8], [0.19, -1.22, 32.73], [-2.41, -4.68, 31.42], [-1.79, -2.21, 31.21], [-5.0, -4.06, 31.25], [-6.68, -7.0, 31.12], [-4.76, -6.02, 29.56], [-2.64, -4.78, 28.84], [-6.54, -4.97, 28.04], [-4.42, -3.73, 27.32], [-2.45, -2.72, 25.88], [-4.11, -5.65, 25.6], [1.3, -2.82, 25.45], [-6.7, -5.03, 25.4], [-0.79, -3.89, 24.28], [-4.11, -3.55, 24.11], [-6.84, -7.04, 22.97], [-6.21, -4.62, 22.92], [-0.83, -1.78, 22.74], [-2.46, -4.73, 22.54], [-0.57, -3.72, 21.05], [-7.02, -6.9, 20.36], [-2.54, -2.96, 19.61], [-0.34, -2.09, 18.61], [-4.74, -8.08, 34.34], [2.08, -6.39, 34.31], [-0.93, -8.12, 33.94], [-0.36, -5.68, 33.59], [-3.06, -9.22, 32.8], [2.1, -4.32, 32.73], [-0.5, -7.78, 31.42], [0.12, -5.31, 31.21], [-3.09, -7.15, 31.25], [-4.77, -10.1, 31.12], [-2.86, -9.11, 29.56], [-0.74, -7.88, 28.84], [-4.63, -8.07, 28.04], [-2.51, -6.83, 27.32], [-0.55, -5.82, 25.88], [-2.2, -8.74, 25.6], [3.21, -5.92, 25.45], [-4.79, -8.13, 25.4], [1.12, -6.97, 24.27], [-2.17, -6.68, 24.1], [-4.85, -10.19, 22.99], [-4.32, -7.72, 22.93], [1.13, -4.87, 22.76], [-0.5, -7.83, 22.49], [1.5, -6.8, 21.07], [-4.89, -10.12, 20.39], [-0.44, -5.88, 19.66], [1.64, -4.47, 19.39]], "largest_force_eV_per_A": 0.069}, "run_times": ["structure search with the learned potential PET-MAD and D3 (228 atoms): 657 s on 16 vCPUs (AMD EPYC).", "r²SCAN+rVV10 relaxation of a slab in our DFT code, 8 runs (84 to 228 atoms): 72 to 1,908 s each on 16 vCPUs (AMD EPYC).", "r²SCAN+rVV10 single point of a slab in our DFT code, 3 runs (228 atoms): 344 to 522 s each on 60 vCPUs (Intel Xeon).", "r²SCAN+rVV10 single point of a slab in our DFT code, 4 runs (84 to 144 atoms): 53 to 181 s each on 16 vCPUs (AMD EPYC)."]}